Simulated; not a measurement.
{"formula": "RbMnTiS3", "space_group": "P-1", "property": "band gap", "method": {"name": "HSE06, without phonons or spin–orbit coupling", "program": "dft", "known_error": "In our tests on 44 magnetic insulators of 3d metals, HSE06 missed the measured gap, mostly an edge of absorption, by 0.7 eV on average, and was usually too wide."}, "notes": ["The least direct gap is taken within one spin.", "HSE06 can hold up moments and open a false gap in a compound that is really a metal, as many with one d electron or a mixed valence are.", "Coordinates of k are in the reciprocal axes of the conventional cell.", "The remaining notes are on the crystal's structure and ground state.", "r²SCAN can choose the wrong magnetic order, or give one to a crystal that really has none."], "structure": {"cell": {"a": 7.433, "b": 7.674, "c": 10.517, "alpha": 84.79, "beta": 69.44, "gamma": 75.69}, "sites": [["Rb", "2i", 0.0029, 0.4855, 0.2489], ["Rb", "2i", 0.4939, 0.5168, 0.7487], ["Mn", "2i", 0.1461, 0.9317, 0.2551], ["Mn", "2i", 0.3528, 0.0728, 0.7606], ["Ti", "1a", 0, 0, 0], ["Ti", "1d", 0.5, 0, 0], ["Ti", "2i", 0.2548, 0.9978, 0.4892], ["S", "2i", 0.0729, 0.7757, 0.4574], ["S", "2i", 0.1527, 0.8871, 0.7498], ["S", "2i", 0.2125, 0.2298, 0.9594], ["S", "2i", 0.2821, 0.7796, 0.0491], ["S", "2i", 0.3481, 0.1208, 0.2489], ["S", "2i", 0.425, 0.22, 0.5507]], "relaxed_in": "r²SCAN", "starting_structure": "a calculated one from the Alexandria database"}, "values": {"band_gap_eV": 1.71, "gap_type": "between opposite spins", "valence_top_at": "zone-boundary point k = (0, 0.5, 0.5)", "conduction_bottom_at": "zone-boundary point k = (0, 0.5, 0)", "least_direct_gap_eV": 1.85, "least_direct_gap_at": "zone-boundary point k = (0, 0.5, 0)"}, "ground_state": {"method": "r²SCAN", "program": "dft", "energy_above_hull_meV_per_atom": 56, "band_gap_eV": 0.31, "magnetic_order": "ferrimagnetic"}, "notes_on_the_results": {"notes": ["The valence top is in the spin of the positive moments, and the conduction bottom in the other.", "The remaining notes are on the crystal's structure and ground state.", "The crystal's relaxation began in space group Cmcm with 12 atoms in the primitive cell, and didn't keep that symmetry.", "Against the structure on which the magnetic orders were first compared, the lowest one's relaxation shifts atoms by up to 0.11 Å."]}, "run_times": {"this_property": ["HSE06 single point with band energies (24 atoms, 18 k-points, bands at 11 k-points, spin-polarised): 94 s on 32 vCPUs (Intel Xeon)."]}}